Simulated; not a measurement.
{"formula": "Tl3Er2YSe6", "space_group": "C2/m", "property": "band gap", "method": {"name": "HSE06, without phonons or spin–orbit coupling, but for the values that name the coupling", "program": "our DFT code", "known_error": "In our tests on six semiconductors with 4f electrons in the core, HSE06's gap was narrower than the measured one, mostly an edge of absorption, by 0.35 eV on average and by up to 0.6."}, "notes": ["HSE06's band edges were sought on its k-mesh, at points where the ground state's bands lie at or near their edges, and where its own levels pointed to a narrower gap. So a place that symmetry doesn't fix is usually taken from those bands, and is only rough.", "Real 4f levels can lie within the gap, and absorb light below it.", "Coordinates of k are in the reciprocal axes of the conventional cell.", "The remaining notes are on the crystal's structure and ground state.", "Er is calculated as trivalent, with its 4f electrons held in the core, so their moment and levels are left out. Its PAW file is pslibrary's, regenerated with an added f projector that was set by agreement with VASP.", "The ground state's values with spin–orbit coupling are our DFT code's without it, plus the changes that VASP finds in r²SCAN, since our DFT code can't add it with our PAW files that hold 4f electrons in the core."], "caution": "The crystal's structure or ground state is in some doubt; see the notes after the results.", "structure": {"cell": {"a": 7.115, "b": 12.325, "c": 8.054, "beta": 107.13}, "sites": [["Tl", "2a", 0, 0, 0], ["Tl", "4g", 0, 0.3342, 0], ["Er", "4h", 0, 0.1668, 0.5], ["Y", "2d", 0, 0.5, 0.5], ["Se", "4i", 0.2318, 0, 0.704], ["Se", "8j", 0.2365, 0.3318, 0.7048]], "relaxed_in": "r²SCAN+rVV10", "starting_structure": "a calculated one from the Alexandria database"}, "values": {"band_gap_eV": 1.67, "gap_type": "indirect", "valence_top_at": "zone-boundary point k = (0, 0, 0.5)", "conduction_bottom_at": "near k = (0.11, 1, −0.04)", "least_direct_gap_eV": 2.17, "least_direct_gap_at": "zone-boundary point k = (0, 0, 0.5)", "band_gap_with_spin_orbit_eV": 1.55, "least_direct_gap_with_spin_orbit_eV": 1.95}, "ground_state": {"method": "r²SCAN+rVV10", "program": "our DFT code", "energy_above_hull_meV_per_atom": 0, "band_gap_eV": 1.41, "band_gap_with_spin_orbit_eV": 1.29, "magnetic_order_without_4f_moments": "none"}, "notes_on_the_results": {"notes": ["The gap with spin–orbit coupling is HSE06's, less the 0.12 eV that the coupling takes from the gap in VASP's r²SCAN on this structure. That is only an estimate, and may be too wide, since VASP's band edges weren't searched for. The least direct gap with it is estimated in the same way. The coupling can't be added in our DFT code, since our PAW files with 4f electrons in the core are only scalar-relativistic.", "The remaining notes are on the crystal's structure and ground state.", "The ground state's band edges weren't searched for again with spin–orbit coupling, so its gap with that may be too wide."]}, "run_times": {"this_property": ["Our DFT code, HSE06 single point with band energies (12 atoms, 48 k-points, bands at 5 k-points): 4.7 min on 16 vCPUs (Intel Xeon)."]}}